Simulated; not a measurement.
{"film": "amorphous In–Zn oxide (In:Zn = 1:2)", "defect": "an oxygen vacancy", "method": "Plane-wave PAW DFT in VASP 6.6.1, with the potentials In_d, Ga_d_GW, Zn, O and H, at 450 eV, in a periodic amorphous cell of about 72 metal atoms, made self-consistent at the one k-point (¼, ¼, ¼). Each run begins with a rough one in PBEsol, which in a charged cell gives a BRMIX warning, as it starts from neutral atoms. Every run is a single point at a structure that r²SCAN relaxed in our DFT code, in a cell that a learned potential had quenched. A defect's structure is a minimum from a search about one site. It needn't be the lowest there, nor its charge the stable one. The cell has one defect for about 100 O, and a uniform background cancels any charge. Its O are matched to the perfect film's by the least movement, which also names any vacant site, and a distance from the defect is from the nearest of that site and its H. r²SCAN and LAK are meta-GGAs, and HSE06 is a screened hybrid. A quadrupole coupling, as NMR sees it, is C_Q = eQV_zz/h, where V_zz is the largest principal value in size of the electric field gradient at the nucleus, with the atoms at rest and no spin. η is that tensor's asymmetry, from 0 to 1, and near 1 the sign of C_Q means little. Q is 2.85783 for ²H, −25.58 for ¹⁷O, 772 for ¹¹⁵In, 107 for ⁷¹Ga and 122 for ⁶⁷Zn, in mb (Pyykkö, Mol. Phys. 116, 1328, 2018), the last good to 8%. The cores are frozen, so their polarisation is left out. The atoms described are any H, any hydroxyl's O, the nearest metal to any H on metal and, where electrons are trapped, the nearby metal or pair of metals whose spheres gain most s electrons in r²SCAN. Beside an H, those must also match the metals that hold the electrons in our DFT code. If that leaves no O or no metal, the most changed one is added, which is that within 4 Å whose 1s level the defect moves most, up or down. In, Ga and Zn count as bonded to O within 2.65, 2.35 and 2.5 Å, and to H within 2.45, 2.2 and 2.25, and H to O within 1.3.", "film's_making": "The film is modelled by 7 cubic, periodic and stoichiometric cells of 156 atoms, with no surface and no hydrogen of their own. A learned potential cooled each from a melt, at 10 K/ps from 1,900 to 700 K, at no pressure. 1 more of this film's cells was dropped for beginning to crystallise. r²SCAN relaxed the cells to zero pressure, though a cube keeps a shear stress of about 1 GPa, and aged them: it put a vacancy (neutral, and +2) or a proton at each O, or a hydride beside each metal atom, relaxed, undid that and relaxed again, and kept any form that was over 0.04 eV lower with no O–O or metal–metal bond. A wider search can still find lower ones. A sputtered or ALD film isn't made so, and its structure may differ.", "known_errors": "Against PySCF's r²SCAN with all electrons in 11 small molecules, the gradients at In, Ga and Zn were on average 10 to 12% too small with the usual potentials, and 2 to 4% with semicore ones, which free the next s and p shells. With either they were about 4% too small at O, and 3% too large at H. In four cells of amorphous InGaZnO₄, semicore potentials raised In's by 10%, Ga's by 9% and Zn's by 4%. No value here is corrected for that. In five defects' cells with the usual potentials, a cutoff of 600 eV or four k-points moved an element's in r²SCAN by under 1% on average. No larger cell was tried, and no second code has repeated a film.", "lab_check": "Against seven measured couplings of Zn, Ga and O in crystalline oxides and hydroxides, r²SCAN's median miss was 20%, which misses our bar of 15%, LAK's 20% and HSE06's 18%. r²SCAN's were 20 to 26% too small at three Ga, 43% at the one Zn, and up to 17% too large at three O. With semicore potentials, which we tried afterwards, its median miss was 18%. We found none at In or H, or in a film.", "series": "Quadrupole couplings: oxygen vacancies in amorphous In–Zn oxide (In:Zn = 1:2)", "cell": {"name": "cell 7, site 140", "atoms_with_no_defect": "In24 Zn48 O84", "side_Å": 12.44, "film's_density_g/cm³": 6.17}, "charge": "+2", "metals_about_the_vacant_site_in_the_perfect_film": "In2Zn2", "atoms_within_4_Å_of_the_defect_or_described_below,_by_their_numbers_in_this_cell,_xyz_in_Å": "the vacant site: 0.00 0.00 0.00; O 99: 0.94 0.58 -1.97; In 6: 0.85 -1.13 1.88; O 73: -0.86 -1.96 1.03; Zn 66: 2.35 0.66 -0.64; Zn 44: 0.09 2.28 -1.50; O 124: 2.60 -0.50 0.84; In 21: -0.39 -0.89 -2.63; O 132: 1.34 2.50 0.10; Zn 49: -2.59 -1.37 0.22; O 126: -2.24 -1.19 -1.66; O 101: -0.33 0.21 3.03; Zn 60: -2.28 2.03 0.27; O 75: -2.84 0.35 1.11; O 112: -1.79 1.88 -1.74; Zn 33: -0.05 -3.23 -0.30; O 120: 0.73 -2.54 -1.93; O 129: -1.37 2.93 1.71; O 117: 1.52 -3.28 1.18; Zn 59: 2.48 2.48 1.67; Zn 56: -2.43 0.01 3.06; Zn 24: 3.13 -2.42 0.42; Zn 29: -3.15 0.28 -2.45", "about_this_form": ["The film doesn't go back once this defect is undone, so its changes include a lasting rearrangement."], "nuclei": [{"nucleus": "¹⁷O of atom 73", "is": "the most changed O within 4 Å", "neighbours_(and_how_many_O_each_metal_has)": "Zn at 1.98 Å (4 O), Zn at 1.99 Å (4 O), Zn at 2.00 Å (4 O), In at 2.08 Å (5 O)", "from_the_defect_Å": 2.38, "in_the_perfect_film": "Zn at 1.91 Å (4 O), Zn at 2.01 Å (5 O), Zn at 2.06 Å (4 O), In at 2.12 Å (6 O)", "moved_from_there_Å": 0.39, "in_the_perfect_film_in_r²SCAN": {"C_Q_MHz": 2.97, "η": 0.19}, "C_Q_MHz": {"r²SCAN": -3.37, "LAK": -3.21, "HSE06": -3.56}, "η": {"r²SCAN": 0.46, "LAK": 0.51, "HSE06": 0.43}}, {"nucleus": "¹¹⁵In of atom 6", "is": "the most changed metal within 4 Å", "neighbours": "O at 2.08, 2.10, 2.12, 2.14 and 2.35 Å; nearest metal Zn at 3.00 Å", "from_the_defect_Å": 2.36, "in_the_perfect_film": "O at 2.12, 2.13, 2.17, 2.21, 2.22 and 2.33 Å; nearest metal Zn at 2.98 Å", "moved_from_there_Å": 0.26, "in_the_perfect_film_in_r²SCAN": {"C_Q_MHz": -131, "η": 0.37}, "C_Q_MHz": {"r²SCAN": 147, "LAK": 145, "HSE06": 156}, "η": {"r²SCAN": 0.78, "LAK": 0.8, "HSE06": 0.76}}], "other_atoms_within_4_Å": {"columns": "the atom (and its neighbours), its distance from the defect in Å, C_Q in MHz in the perfect film in r²SCAN, the same here in r²SCAN, LAK and HSE06, and η here in r²SCAN", "rows": ["O 99 (InZn3) 2.26 -1.16 -1.84 -1.62 -1.99 0.40", "Zn 66 (4 O) 2.52 -25.9 -27.5 -27.9 -28.7 0.99", "Zn 44 (4 O) 2.73 -28.6 25.0 25.4 25.3 0.50", "O 124 (In2Zn2) 2.78 2.10 2.63 2.50 2.76 0.64", "In 21 (5 O, was 6 O) 2.81 -155 196 194 206 0.38", "O 132 (In2Zn3) 2.84 -2.58 3.23 3.03 3.34 0.83", "Zn 49 (4 O, was 5 O) 2.94 15.7 19.7 20.3 20.0 0.47", "O 126 (In2Zn2) 3.03 -2.23 -2.64 -2.50 -2.78 0.65", "O 101 (InZn3) 3.06 -1.36 -2.53 -2.29 -2.73 0.85", "Zn 60 (4 O) 3.06 24.1 11.0 11.3 11.4 0.72", "O 75 (InZn3) 3.07 -1.07 -1.48 -1.39 -1.51 0.55", "O 112 (Zn4, was InZn3) 3.13 3.11 5.20 4.97 5.31 0.46", "Zn 33 (4 O) 3.24 30.9 26.8 27.3 27.1 0.32", "O 120 (InZn3) 3.27 1.95 2.32 2.18 2.47 0.32", "O 129 (InZn3) 3.66 2.41 -2.64 -2.52 2.79 0.99", "O 117 (InZn4, was InZn3) 3.80 3.87 -2.24 -2.18 -2.29 0.43", "Zn 59 (4 O) 3.88 38.7 26.5 26.9 27.1 0.72", "Zn 56 (5 O, was 4 O) 3.90 -9.4 -13.2 -13.7 -13.5 0.90", "Zn 24 (4 O) 3.98 24.1 22.1 22.5 22.6 0.77", "Zn 29 (4 O, was 3 O) 4.00 55.2 25.4 25.9 25.7 0.94"]}, "run_times": ["r²SCAN ground state, with core levels and field gradients, in VASP, 2 runs (155 to 156 atoms): 590 to 759 s each on 16 vCPUs (AMD EPYC).", "LAK ground state, with core levels and field gradients, in VASP (155 atoms): 501 s on 16 vCPUs (AMD EPYC).", "HSE06 ground state, with core levels and field gradients, in VASP (155 atoms): 2,031 s on 16 vCPUs (Intel Xeon)."]}